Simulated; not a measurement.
{"property": "binding of a point defect to a dislocation", "host": "AlAs", "host_structure": "zinc-blende", "dislocation": "90° Shockley partial", "burgers_vector": "1/6⟨112⟩, 2.32 Å long", "line": "⟨110⟩", "glide_plane": "{111}", "core": "Al core", "form": "glide set, with the double-period reconstruction", "defect": "Te in place of As", "series": ["Substitutes for As, and its vacancy, at the 90° Shockley partial (Al core; double period) in AlAs, by defect", "Te in place of As at the dislocations of AlAs, by dislocation"], "definition": "The defect's energy in the perfect crystal less that at its best place found at the core, each over the same cell without it, so that a positive value means attraction. The defect is defined by the atoms added and removed, and may take any shape. The main value has the Fermi level at the middle of each method's own gap, and on each side the charge that HSE06 makes stable there, among those found. The cores' own bands keep their filling.", "cell": "A periodic cell of 576 atoms, 16.1 Å long along the line, has two straight dislocations of opposite sign, joined by a ribbon of intrinsic stacking fault. Each lies 20 Å from the nearest other, and the cell was strained to cancel its mean stress, except along the line. The two cores are chemically unlike, and can carry opposite charges, which shifts each one's electrostatic potential. One dislocation takes the defect.", "method": "Plane-wave PAW DFT in our DFT code, at 0 K, with no vibrations or spin–orbit coupling. Every run has a cutoff of 330 eV (the middle of its fade, and below the program's default for many elements), with our DFT code's larger frozen core for As, and Gaussian smearing of 0.01 eV. r²SCAN relaxed the structures, at its own lattice. The values in HSE06 and a dielectric-dependent r²SCAN hybrid (12.1% exact exchange, which is 1/ε∞ in r²SCAN) are single points on those. Each supercell's energy follows our DFT code's search for lower electronic states, magnetic ones included. The reference is a perfect supercell of 576 atoms with the same length along the line. Forces are under 0.02 eV/Å, at the k-point (¼, ¼, ¼). Charged cells have Kumagai and Oba's correction, with r²SCAN's static permittivity (a mean of 10.3), and the two cells are aligned by the potential at the atoms farthest from the cores. A charge counts only where our own test finds its carriers bound to the defect, and not spread through the cell or along a core. A carrier that only a hybrid's own relaxation would trap is missed.", "search": "At the core the learned potential PET-MAD made 64 relaxations, from unlike sites and from random leaps. At each charge of the main search another learned potential relaxed 44 starts. DFT relaxed 24 structures: the lowest of those and some sites picked for their strain or bonding, and at other charges its own lowest and some with a bond opened. The perfect crystal was searched likewise, with 5 in DFT.", "known_errors": "This kind of calculation missed its small check against measurements. In Si, r²SCAN binds neutral O 44% and neutral B 90% more strongly than measured, and neutral Au 53% more weakly, though measurements average over sites. A weaker check of sites, mostly against images of nitride alloys, passed with 9 of 10: in eight cases in GaN, AlN and diamond (four from one experiment) r²SCAN puts the solute on the observed side of the core, as its size alone would, and in GaN it picks the dislocation that gathers more Al, but not the one that gathers more Mg. Binding energies in other hosts, and the charge levels, are unchecked. In 15 repeats, a cell with 1.8 times the atoms changed r²SCAN's binding by 0.025 eV (3%) on average, and by up to 0.08 eV (20%) for a charged dopant in GaAs. In 5, a longer line changed it by 0.016 eV (1%) on average. In 29 random cases, two searches from different seeds, one twice as wide and neither with exchanges of atoms, gave main values within 0.05 eV in 25. For a vacancy and an interstitial in SiC they differed by 0.6 and 0.7 eV (19 and 66%). In 6 cases the energy at some charge differed by over 0.1 eV, so the other charges and the levels are less sure. On 67 bindings in 14 semiconductors, r²SCAN in VASP differed by 0.024 eV (2%) on average, and at most by 0.18 eV (43%), for Cu in InP. That leaves out five in which VASP ended in another spin state, and those in which it gave no value. In 58 tests of r²SCAN, PBEsol and RPBE on small cells, these settings gave forces within 0.5% of those at 600 eV with the default cores.", "doubts": ["A charged defect's binding here includes the electrostatic potential of a charged line, which depends on the distance to the other core, and in a real crystal on its screening."], "charge": {"at_the_core": 1, "in_the_perfect_crystal": 1}, "binding_energy_eV": {"r²SCAN": 0.6, "HSE06": 0.6, "dielectric-dependent r²SCAN hybrid": 0.62}, "agreement": "All find attraction. They span 0.02 eV, or 3% of their mean size.", "by_charge": {"+3": {"r²SCAN at the core": "4 Al at 2.72–2.87 Å, 0.0 μB, but not stable while the clean core is neutral, so the core itself may hold these carriers", "r²SCAN in the perfect crystal": "not calculated"}, "+2": {"r²SCAN at the core": "4 Al at 2.67–2.75 Å, 1.0 μB, but not stable while the clean core is neutral, so the core itself may hold these carriers", "r²SCAN in the perfect crystal": "not calculated"}, "+1": {"r²SCAN at the core": "4 Al at 2.67–2.77 Å, 0.0 μB", "r²SCAN in the perfect crystal": "4 Al at 2.69 Å, 0.0 μB", "binding_eV": {"r²SCAN": 0.6, "HSE06": 0.6}}, "0": {"r²SCAN at the core": "changes the other dislocation's bonds, probably by passing carriers to it", "r²SCAN in the perfect crystal": "leaves electrons in a band"}, "−1": {"r²SCAN at the core": "changes the other dislocation's bonds, probably by passing carriers to it", "r²SCAN in the perfect crystal": "3 Al at 2.64 Å, 0.0 μB, and metastable, as freeing carriers to a band gains 0.52 eV"}}, "charge_levels": {"about": "Transitions between the charges that count, in eV above the perfect crystal's valence edge, so with no shallow, hydrogen-like ones. HSE06 has only the charges that r²SCAN makes stable in or near its gap, at the core or in the crystal. The core's are given only within the window in which the clean core stays neutral, as judged by the clean array's bands and by opening a bond to trap two carriers. Here it's narrowed by a deeper trap, which separate runs found by relaxing a guest's charged form without the guest.", "r²SCAN": {"crystal's_gap": 1.81, "in_the_perfect_crystal": "none found", "window": [0.81, 1.29], "at_the_core": "none found", "binding_eV_with_the_Fermi_level_at_the_window's_ends": [0.6, 0.6]}, "HSE06": {"crystal's_gap": 2.09, "in_the_perfect_crystal": "none found", "window": [0.97, 1.68], "at_the_core": "none found", "binding_eV_with_the_Fermi_level_at_the_window's_ends": [0.6, 0.6]}}, "by_place": {"about": "r²SCAN's binding at each unlike place that it relaxed, with the charge +1 there and in the perfect crystal.", "columns": ["x from the core's middle (Å)", "y", "the clean site's volume (% over the crystal's)", "nearest atoms", "binding (eV)"], "rows": [[-0.9, -0.4, 2.1, "4 Al at 2.67–2.77 Å", 0.6], [0.6, -0.4, 1.4, "4 Al at 2.65–2.79 Å", 0.59], [-2.4, -3.4, 8.1, "4 Al at 2.73–2.88 Å", 0.5], [3.8, -0.3, 3.8, "4 Al at 2.67–2.76 Å", 0.46], [1.1, -3.5, 4.6, "4 Al at 2.69–2.82 Å", 0.43], [3.3, 3.0, -3.3, "4 Al at 2.62–2.68 Å", 0.31], [-10.6, -10.2, 0.1, "4 Al at 2.69–2.70 Å", -0.01, "between the dislocations"]]}, "structures_in_r²SCAN": {"about": "Of the main states. Atoms are given in Å from the guest, with z along the line, and at the core y normal to {111}. The crystal's nearest neighbours are 2.46 Å apart. A Löwdin charge depends on its basis, and suits only a comparison of the two places.", "clean_core": {"period_ang": 8.03, "in_8.03_ang_of_line": {"rings_of_3_4_5_or_7_atoms": {"5": 4, "7": 8}, "atoms_without_their_four_usual_neighbours": {"Al bonded to 1 Al and 3 As": 4}}, "shortest_and_longest_bonds_ang": {"Al–As": [2.4, 2.6], "Al–Al": [2.57, 2.58]}, "least_and_greatest_bond_angle_deg": [92, 136]}, "at_the_core": {"ang_from_the_core's_middle": 1.0, "side": "level with its middle", "clean_site's_Voronoi_volume_percent_over_the_crystal's": 2.1, "clean_site's_neighbours": {"Al": 4}, "electron's_potential_energy_at_the_clean_site_over_the_far_atoms'_eV": 0.51, "nearest_atoms": "4 Al at 2.67–2.77 Å", "ang_off_its_site": 0.03, "host_atoms_that_moved_over_0.3_bonds": 0, "Lowdin_charge_e": 0.11, "moment_added_to_the_cell_muB": 0.0, "charge_correction_eV": 0.07, "atoms": ["Te 0.00 0.00 0.00", "Al 1.54 1.09 1.89", "Al -2.50 0.90 0.41", "Al 0.65 -2.61 0.30", "Al 0.12 1.12 -2.53", "As -1.73 -3.28 0.39", "As -3.50 0.00 -1.59", "As 0.74 3.37 -1.74", "Al 3.79 1.04 0.64", "As -3.24 0.06 2.56", "Al -2.92 -2.42 -1.64", "As 2.03 -3.20 -1.66", "As 0.72 3.37 2.30", "Al -0.36 4.18 0.29", "Al -2.26 1.05 -3.45", "As -2.64 3.34 0.35", "As 1.60 -0.01 -4.03", "As 1.59 0.00 4.11"]}, "in_the_perfect_crystal": {"nearest_atoms": "4 Al at 2.69 Å", "ang_off_its_site": 0.0, "host_atoms_that_moved_over_0.3_bonds": 0, "Lowdin_charge_e": 0.13, "moment_added_to_the_cell_muB": 0.0, "charge_correction_eV": 0.07, "atoms": ["Te 0.00 0.00 0.00", "Al -1.27 0.90 2.19", "Al -1.27 0.90 -2.19", "Al 2.54 0.90 0.00", "Al 0.00 -2.69 0.00", "As 0.01 -0.01 4.05", "As 0.01 -0.01 -4.05", "As 1.18 -3.31 2.04", "As -1.17 3.32 2.02", "As 1.18 -3.31 -2.04", "As 2.33 3.32 0.00", "As -2.35 -3.30 0.00", "As 3.51 -0.01 -2.04", "As 3.51 -0.01 2.04", "As -1.17 3.32 -2.02", "As -3.52 -0.01 -2.02", "As -3.52 -0.01 2.02"]}}, "run_times": ["r²SCAN relaxation of the host alone in the dipole's cell, with a search for lower electronic states, in our DFT code (576 atoms): 30 s on one H100.", "a search of a defect's sites and shapes, with the learned potential PET-MAD, 2 runs (576 atoms): 180 to 216 s each on 16 vCPUs (AMD EPYC).", "r²SCAN relaxation of the defect in the dipole's cell, with a search for lower electronic states, in our DFT code, 24 runs (576 atoms): 31 to 79 s each on one H100.", "relaxations with a learned potential, and not DFT, 8 runs (576 atoms): 4 to 7 s each on one shared H100.", "r²SCAN relaxation of the host after the guest has left, in the dipole's cell, with a search for lower electronic states, in our DFT code (576 atoms): 44 s on one H100.", "HSE06 single point of the defect in the dipole's cell, with a search for lower electronic states, in our DFT code, 4 runs (576 atoms): 56 to 72 s each on one H100.", "HSE06 single point of the host alone in the dipole's cell, with a search for lower electronic states, in our DFT code (576 atoms): 49 s on one H100.", "r²SCAN relaxation of carriers that the clean core traps, in the dipole's cell, with a search for lower electronic states, in our DFT code, 2 runs (576 atoms): 29 to 52 s each on one H100.", "HSE06 single point of carriers that the clean core traps, in the dipole's cell, with a search for lower electronic states, in our DFT code (576 atoms): 49 s on one H100.", "dielectric-dependent r²SCAN hybrid single point of the defect in the dipole's cell, with a search for lower electronic states, in our DFT code (576 atoms): 78 s on one H100.", "dielectric-dependent r²SCAN hybrid single point of the host alone in the dipole's cell, with a search for lower electronic states, in our DFT code (576 atoms): 77 s on one H100.", "r²SCAN relaxation of the host alone in the perfect supercell, with a search for lower electronic states, in our DFT code (576 atoms): 24 s on one H100.", "r²SCAN relaxation of the defect in the perfect supercell, with a search for lower electronic states, in our DFT code, 5 runs (576 atoms): 30 to 81 s each on one H100.", "HSE06 single point of the defect in the perfect supercell, with a search for lower electronic states, in our DFT code, 2 runs (576 atoms): 54 to 57 s each on one H100.", "HSE06 single point of the host alone in the perfect supercell, with a search for lower electronic states, in our DFT code (576 atoms): 50 s on one H100.", "dielectric-dependent r²SCAN hybrid single point of the defect in the perfect supercell, with a search for lower electronic states, in our DFT code (576 atoms): 72 s on one H100.", "dielectric-dependent r²SCAN hybrid single point of the host alone in the perfect supercell, with a search for lower electronic states, in our DFT code (576 atoms): 72 s on one H100."]}